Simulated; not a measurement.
{"formula": "RbAcZnTe3", "space_group": "P2_1/m", "property": "Bader charges", "method": {"name": "r²SCAN+rVV10, with Bader's analysis of the density", "program": "our DFT code", "known_error": "In our tests on over 100 crystals, our DFT code's and VASP's mean charges of an element differed by 0.01 e in the median, and by about 0.3 e at most, in perchlorates, where our DFT code's match a calculation with all the electrons."}, "notes": ["Sites are numbered by element in the order of the structure's list, and are given only where an element's atoms differ by 0.05 e or more.", "A Bader charge is not an oxidation state: in a salt it's usually smaller, and in an alloy it also counts how the atoms share the space.", "Our own script averages the atoms' charges, and gives any maximum of the density on a bond between two like atoms of a non-metal or metalloid to those atoms.", "The values leave out spin–orbit coupling.", "The remaining notes are on the crystal's structure and ground state.", "The gap in r²SCAN+rVV10 is typically 20 to 30% too narrow, by our tests.", "With spin–orbit coupling a gap in r²SCAN+rVV10 is usually too narrow, so it needn't be nearer the real one than the gap without."], "structure": {"cell": {"a": 10.115, "b": 4.626, "c": 10.494, "beta": 104.46}, "sites": [["Rb", "2e", 0.2035, 0.25, 0.2447], ["Zn", "2e", 0.0799, 0.25, 0.611], ["Ac", "2e", 0.6763, 0.25, 0.1447], ["Te", "2e", 0.0906, 0.25, 0.8622], ["Te", "2e", 0.5446, 0.25, 0.8237], ["Te", "2e", 0.8148, 0.25, 0.4741]], "relaxed_in": "r²SCAN+rVV10", "starting_structure": "a calculated one from the Alexandria database"}, "values": {"mean_charges_e": {"Rb": 0.81, "Zn": 0.56, "Ac": 1.9, "Te": -1.09}, "charges_of_unlike_sites_e": {"Te1": -1.07, "Te2": -1.31, "Te3": -0.88}, "mean_basin_volumes_Å3": {"Rb": 29.7, "Zn": 17.1, "Ac": 27.2, "Te": 51.1}}, "ground_state": {"method": "r²SCAN+rVV10", "program": "our DFT code", "energy_above_hull_meV_per_atom": 60, "magnetic_order": "none"}, "notes_on_the_results": {"notes": ["The basins leave out 4% of the cell, where the density is under 0.001 electrons per bohr³."]}, "run_times": {"this_property": ["Our DFT code, r²SCAN+rVV10 single point with Bader charges (12 atoms, 80 k-points): 23 s on 16 vCPUs (Intel Xeon)."]}}